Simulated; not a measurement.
{"formula": "FeCr2Ti3(PO4)6", "space_group": "P1", "property": "Bader charges", "method": {"name": "r²SCAN+U (U = 2.5 eV on Fe, 1 eV on Cr and 1.4 eV on Ti), with Bader's analysis of the density", "program": "our DFT code", "known_error": "In our tests on over 100 crystals, our DFT code's and VASP's mean charges of an element differed by 0.01 e in the median, and by about 0.3 e at most, in perchlorates, where our DFT code's match a calculation with all the electrons."}, "notes": ["Sites are numbered by element in the order of the structure's list, and are given only where an element's atoms differ by 0.05 e or more.", "A Bader charge is not an oxidation state: in a salt it's usually smaller, and in an alloy it also counts how the atoms share the space.", "Our own script averages the atoms' charges, and gives any maximum of the density on a bond between two like atoms of a non-metal or metalloid to those atoms.", "The remaining notes are on the crystal's structure and ground state.", "In our tests on oxides, the gap in r²SCAN with a U missed measured ones by 0.5 eV on average, and was about as often too wide as too narrow.", "r²SCAN+U can choose the wrong magnetic order, or give one to a crystal that really has none.", "With a U, an order of the d orbitals can distort a crystal far more than it really does."], "caution": "The crystal's structure or ground state is in some doubt; see the notes after the results.", "structure": {"cell": {"a": 8.433, "b": 8.438, "c": 8.612, "alpha": 118.36, "beta": 91.71, "gamma": 118.9}, "sites": [["Fe", "1a", 0, 0, 0], ["Cr", "1a", 0.14, 0.718, 0.8621], ["Cr", "1a", 0.6413, 0.7139, 0.3563], ["Ti", "1a", 0.2817, 0.4208, 0.7116], ["Ti", "1a", 0.4956, 0.0029, 0.5039], ["Ti", "1a", 0.7858, 0.4135, 0.2072], ["P", "1a", 0.0945, 0.9141, 0.5989], ["P", "1a", 0.191, 0.5028, 0.1052], ["P", "1a", 0.3985, 0.229, 0.3241], ["P", "1a", 0.5875, 0.9129, 0.8181], ["P", "1a", 0.6886, 0.4959, 0.8935], ["P", "1a", 0.8899, 0.1927, 0.3947], ["O", "1a", 0.0238, 0.5105, 0.1699], ["O", "1a", 0.0543, 0.3761, 0.5853], ["O", "1a", 0.1003, 0.8795, 0.7557], ["O", "1a", 0.1363, 0.1398, 0.6671], ["O", "1a", 0.1729, 0.2969, 0.0481], ["O", "1a", 0.1899, 0.5355, 0.9419], ["O", "1a", 0.2383, 0.0428, 0.1403], ["O", "1a", 0.2475, 0.8986, 0.5137], ["O", "1a", 0.341, 0.3487, 0.4867], ["O", "1a", 0.3867, 0.6961, 0.2685], ["O", "1a", 0.3903, 0.7401, 0.8094], ["O", "1a", 0.4844, 0.1345, 0.3844], ["O", "1a", 0.5225, 0.5165, 0.8541], ["O", "1a", 0.5491, 0.884, 0.6275], ["O", "1a", 0.5577, 0.4066, 0.3017], ["O", "1a", 0.6298, 0.2662, 0.7404], ["O", "1a", 0.6365, 0.1362, 0.9824], ["O", "1a", 0.709, 0.5252, 0.0849], ["O", "1a", 0.7299, 0.0305, 0.4323], ["O", "1a", 0.742, 0.8794, 0.8408], ["O", "1a", 0.8254, 0.3139, 0.3491], ["O", "1a", 0.8788, 0.6591, 0.8959], ["O", "1a", 0.8968, 0.7403, 0.4392], ["O", "1a", 0.9402, 0.0644, 0.2426]], "relaxed_in": "r²SCAN+U (U = 2.5 eV on Fe, 1 eV on Cr and 1.4 eV on Ti)", "starting_structure": "a calculated one from the Materials Project"}, "values": {"mean_charges_e": {"Fe": 1.6, "Cr": 1.6, "Ti": 2.48, "P": 3.9, "O": -1.48}, "charges_of_unlike_sites_e": {"O1": -1.43, "O2": -1.48, "O3": -1.54, "O4": -1.44, "O5": -1.54, "O6": -1.51, "O7": -1.54, "O8": -1.44, "O9": -1.44, "O10": -1.5, "O11": -1.49, "O12": -1.44, "O13": -1.45, "O14": -1.49, "O15": -1.5, "O16": -1.45, "O17": -1.43, "O18": -1.49, "O19": -1.49, "O20": -1.54, "O21": -1.43, "O22": -1.53, "O23": -1.51, "O24": -1.54}, "mean_basin_volumes_Å3": {"Fe": 9.3, "Cr": 11.9, "Ti": 6.9, "P": 2.8, "O": 15.3}}, "ground_state": {"method": "r²SCAN+U", "program": "our DFT code", "energy_above_hull_meV_per_atom": 48, "magnetic_order": "ferromagnetic", "kind_of_order_is_decided_in_this_method": false}, "notes_on_the_results": {"notes": ["The remaining notes are on the crystal's structure and ground state.", "The crystal's relaxation began in space group R3 with 36 atoms in the primitive cell, and didn't keep that symmetry.", "The magnetic order is undecided, since the lowest states are too close to rank with confidence."]}, "run_times": {"this_property": ["Our DFT code, r²SCAN+U single point with Bader charges (36 atoms, 120 k-points, spin-polarised): 5.6 min on 16 vCPUs (AMD EPYC)."]}}